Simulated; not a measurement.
{"formula": "SrCoRhGe2", "space_group": "I-4m2", "property": "plasma frequency and Fermi velocity", "method": {"name": "r²SCAN", "program": "The DFT code and BoltzTraP2 26.3.1", "known_error": "In our tests on 28 metals, its plasma frequencies missed the measured ones by 13% in the median and were mostly too high, most of all in the magnets Fe and FeSn, at 1.7 and 2.6 times the measured."}, "notes": ["BoltzTraP2 interpolated the bands from 826 irreducible k-points. The sums over the Fermi surface are at 300 K, without spin–orbit coupling, averaged over magnetic domains. The plasma frequency is Drude's, unscreened. All electrons are taken to have one mean free path λ, which isn't calculated. Correlations that make electrons heavier are left out.", "These are the figures of the magnetic order that is given, and can change much with that order.", "The remaining notes are on the crystal's structure and ground state.", "r²SCAN puts the magnetic metals Cr, Fe and Co too low in energy beside many of their compounds, so one that has been made can seem unstable, most of all where that element is among its competing phases."], "caution": "The crystal's structure or ground state is in some doubt; see the notes after the results.", "structure": {"cell": {"a": 4.107, "c": 10.884}, "sites": [["Sr", "2a", 0, 0, 0], ["Co", "2c", 0, 0.5, 0.25], ["Rh", "2d", 0, 0.5, 0.75], ["Ge", "4e", 0, 0, 0.3637]], "relaxed_in": "r²SCAN", "starting_structure": "a calculated one from the Open Quantum Materials Database"}, "values": {"plasma_frequency_eV": 3.24, "rms_fermi_velocity_1e5_m_per_s": 5.14, "resistivity_times_mean_free_path_1e-16_ohm_m2": 25.4, "lowest_plasma_frequency_eV": 2.83, "highest_plasma_frequency_eV": 3.92, "resistivity_times_mean_free_path_along_best_axis_1e-16_ohm_m2": 20.1, "resistivity_times_mean_free_path_along_worst_axis_1e-16_ohm_m2": 29.3}, "ground_state": {"method": "r²SCAN", "program": "dft", "energy_above_hull_meV_per_atom": 30, "magnetic_order": "antiferromagnetic"}, "notes_on_the_results": {"notes": ["The plasma frequency is 2.83 eV in the ab plane and 3.92 along c, with a root mean square of 3.24. On their own k-mesh, these sums have 0.28 states per eV and atom at the Fermi level.", "The resistivity times λ is 29.3 × 10⁻¹⁶ Ω m² in the ab plane and 20.1 along c, with a harmonic mean of 25.4.", "The remaining notes are on the crystal's structure and ground state.", "Only some starts reach its moments, and DFT often gives such a metal moments that the real one lacks, so this one's may not be real."]}, "run_times": {"this_property": ["r²SCAN single point with band energies, 6 runs (10 atoms, 576 k-points, spin-polarised): from 38 s (bands at 128 k-points) to 98 s (bands at 413 k-points) on 16 vCPUs (AMD EPYC), summing to 7.4 min.", "BoltzTraP2, band interpolation and Boltzmann transport, 3 runs (10 atoms, 12 bands): from 7 s (314 irreducible k-points) to 8 s (826 irreducible k-points) on 4 vCPUs (Intel Xeon), summing to 23 s.", "Together these used 2.0 vCPU-hours."]}}